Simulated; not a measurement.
{"formula": "Ta2NbCo9", "space_group": "R-3m", "property": "electric field gradients and quadrupole couplings", "method": {"name": "r²SCAN", "program": "dft", "known_error": "In our tests on 74 crystals, none a known magnet or with a U, 83 quadrupole couplings lay typically 10% from the measured ones, but small ones can be far off, and in four salts with nearly degenerate d orbitals Fe's Mössbauer splittings were mostly 1.6 to 3 times too large."}, "notes": ["The gradients are for atoms at rest. Vzz is the tensor's principal value of largest size. A coupling is the size of eQVzz/h, for the isotope's tabulated quadrupole moment Q (Stone, IAEA, INDC(NDS)-0833, 2021). A site's number counts its element's sites in the structure's order.", "Spin–orbit coupling is left out, which can move the gradients at and beside Ta. In our tests it moved some heavy elements' by next to nothing, and Bi's in Bi₂Se₃ by over half.", "The gradients are those of the magnetic state, whose order, uneven filling of the orbitals or slight distortion can give a site a gradient or an asymmetry that the structure's symmetry forbids. Where it makes a site's atoms differ, the largest is given. An NQR line leaves out the hyperfine field of that order, which would split it.", "The remaining notes are on the crystal's structure and ground state.", "r²SCAN puts the magnetic metals Cr, Fe and Co too low in energy beside many of their compounds, so one that has been made can seem unstable, most of all where that element is among its competing phases.", "r²SCAN can give a metal moments that are too large, or that the real one lacks, and can choose the wrong order."], "caution": "Some of these results are doubtful; see the notes after them.", "structure": {"cell": {"a": 5.131, "c": 18.716}, "sites": [["Ta", "6c", 0, 0, 0.218], ["Nb", "3a", 0, 0, 0], ["Co", "9e", 0.5, 0, 0], ["Co", "18h", 0.1579, 0.8421, 0.5565]], "relaxed_in": "r²SCAN", "starting_structure": "a calculated one from the Open Quantum Materials Database"}, "values": {"sites": {"Ta": {"Vzz_1e21_V_per_m2": -2.38, "asymmetry": 0.0, "isotope": "181Ta", "quadrupole_coupling_size_MHz": 182, "highest_NQR_line_MHz": 39.1}, "Nb": {"Vzz_1e21_V_per_m2": -1.81, "asymmetry": 0.0, "Vzz_axis": "along c", "isotope": "93Nb", "quadrupole_coupling_size_MHz": 14.0, "highest_NQR_line_MHz": 2.34}, "Co1": {"Vzz_1e21_V_per_m2": -3.57, "asymmetry": 0.78, "isotope": "59Co", "quadrupole_coupling_size_MHz": 36.2, "highest_NQR_line_MHz": 7.26}, "Co2": {"Vzz_1e21_V_per_m2": -1.94, "asymmetry": 0.92, "isotope": "59Co", "quadrupole_coupling_size_MHz": 19.7, "highest_NQR_line_MHz": 3.83}}}, "ground_state": {"method": "r²SCAN", "program": "dft", "energy_above_hull_meV_per_atom": 28, "magnetic_order": "ferromagnetic"}, "notes_on_the_results": {"notes": ["By Löwdin's projections, Nb's d orbitals hold 4.47 electrons, and dxy + dx²−y² − (dxz + dyz)/2 − dz² is −0.01, with z along the axis of Vzz. These counts move charge from anions to cations, so they compare only between sites with like neighbours, and to about 0.03 electron. A positive imbalance makes Vzz more positive, but uneven p orbitals, which aren't counted, often outweigh it.", "At Ta, Co1 and Co2, a coarser mesh of k-points may change the gradient by up to a quarter, or by 0.04 × 10²¹ V/m² where it is small.", "Where the asymmetry is near 1, Vzz's sign and axis say little."]}, "run_times": {"this_property": ["r²SCAN single point with electric field gradients, 2 runs (12 atoms, spin-polarised): 30 s (675 k-points) and 61 s (1,600 k-points) on 16 vCPUs (AMD EPYC).", "r²SCAN single point (12 atoms, 784 k-points, spin-polarised): 45 s on 16 vCPUs (AMD EPYC).", "Together these used 36 vCPU-minutes."]}}